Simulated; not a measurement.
{"formula": "Si3N4", "space_group": "Fd-3m", "property": "sound speeds, the Debye temperature, and rough estimates of the thermal conductivity", "method": {"name": "Christoffel's equation for sound, starting from the crystal as relaxed in RPBE", "program": "dft", "run_in": "RPBE", "by_quantity": ["Debye temperature, longitudinal speed of sound, transverse speed of sound: RPBE, from the elastic constants"], "in_general": "The elastic constants, from strained cells in the ground state's own method, give the speeds and the Debye temperature. Cahill's model gives the conductivity of a glass, and Slack's formula a rough one for the crystal, with no scattering calculated and the anharmonicity guessed from Poisson's ratio. In our test on 51 measured crystals, with r²SCAN's elastic constants, Slack's was typically off by a factor of 2.6, either way. The ground state's own program gives the stresses. Our own scripts fit the elastic constants to them, and apply the published formulas."}, "values": {"longitudinal_sound_speed_of_a_polycrystal_in_km/s": 12.46, "shear_sound_speed_of_a_polycrystal_in_km/s": 7.87, "Debye_mean_of_the_sound_speeds_in_km/s": 8.57, "highest_sound_speed_in_any_direction_in_km/s": 13.48, "lowest_sound_speed_in_any_direction_in_km/s": 6.41, "acoustic_impedance_of_a_polycrystal_in_MRayl": 48.4, "Debye_temperature_from_the_elastic_constants_in_K": 1247, "least_lattice_thermal_conductivity_at_300_K_by_Cahill's_model_in_W/(m_K)": 1.82, "lattice_thermal_conductivity_at_300_K_by_Slack's_formula_in_W/(m_K)": 111.2}, "structure": {"origin_choice": 2, "cell": {"a": 7.829}, "sites": [["Si", "8a", 0.125, 0.125, 0.125], ["Si", "16d", 0.5, 0.5, 0.5], ["N", "32e", 0.2575, 0.2575, 0.2575]], "relaxed_in": "RPBE", "starting_structure": "a calculated one from the Open Quantum Materials Database"}, "notes_on_the_results": {"notes": ["Sound, from the elastic constants by the DFT code's RPBE: in a polycrystal 12.46 km/s lengthwise and 7.87 in shear, from a bulk modulus of 282 GPa, a shear modulus of 241 GPa and a density of 3.88 g/cm³. Its acoustic impedance is 48.4 MRayl.", "The three waves' speeds in km/s are 11.29, 9.04 and 9.04 along a. Over all directions they range from 6.41 to 13.48.", "Debye temperature: 1247 K, from a mean speed of 8.57 km/s, which is over the single crystal's directions and weights the slowest waves most.", "Cahill's model gives 1.82 W/(m K) at 300 K for the conductivity that its lattice would have as a glass, which is roughly the least that it could have.", "Slack's formula gives 110 W/(m K) at 300 K, for 14 atoms in the primitive cell and a Grüneisen parameter of 1.17, which is only guessed from Poisson's ratio, 0.17. No scattering of phonons was calculated."]}, "run_times": {"this_calculation": ["RPBE relaxation in a fixed cell for the elastic constants, 2 runs (14 atoms, 6×6×6 k-mesh): 13 s (3 steps) and 14 s (4 steps) on 4 vCPUs (AMD EPYC)."]}}